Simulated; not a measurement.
{"formula": "AlNbO4", "space_group": "C2/m", "property": "point defect", "of": {"defect": "Mg on Al's site"}, "method": {"name": "r²SCAN supercell at one k-point, searched from several starting structures in PBEsol, corrected for its size, and set against HSE06's band edges", "program": "VASP 6.6.1, with our DFT code for the band edges and the permittivity, and pydefect 0.10.1 for the correction", "known_error": "Twenty-four acceptors' levels were 0.26 eV from measured ones on average, and mostly too deep, and localised holes were up to 0.8 eV too deep; formation energies were 0.5 eV off for Schottky and Frenkel pairs, nearly all in halides, and a like calculation of neutral oxygen vacancies was 0.8 eV off."}, "notes": ["Charges from +1 to −1 were calculated, in a supercell of 96 atoms whose images lie 9.9 Å apart. There, at one mean-value k-point, away from Γ, VASP relaxed eight defect structures with PBEsol, and then, with r²SCAN, the best at each charge that the defect held. A relaxation stops, often at its first step in the second functional, once it is predicted to gain under 4 meV more in the first or 8 meV in the second, and that gain is counted. One that runs out of steps may have up to 50 meV left. The size correction (after Kumagai and Oba) uses a static permittivity of 9.6 to 15.5 by axis.", "The remaining notes are on the crystal's structure and ground state.", "In a wide-gap oxide of Ti, V, Nb, Ta, Mo or W, the gap in r²SCAN is typically 0 to 15% below the measured edge of absorption, by our tests."], "caution": "Some of these results are doubtful; see the notes after them.", "values": {"host_band_gap_eV": 5.12, "stable_charges": [1, 0, -1], "transition_levels": [{"charges": "+1/0", "above_valence_band_eV": null, "below_conduction_band_eV": null}, {"charges": "0/-1", "above_valence_band_eV": 1.03, "below_conduction_band_eV": 4.09, "kind": "hole localised at the defect"}], "formation_energy_with_fermi_level_at_valence_band_top_eV": {"+1": 1.93, "0": 2.59, "-1": 3.62}, "formation_energy_with_fermi_level_in_mid_gap_eV": 1.06, "growth_for_these_energies": {"favours_the_defect": "most", "chemical_potentials_from_elements_at_0_K_eV": {"Mg": -5.29, "Al": -6.62}, "in_equilibrium_with": ["O₂ gas at 1000 K and 1 bar", "solid Al₂O₃ from the Materials Project", "solid MgNb₂O₆ from the Materials Project"]}, "unpaired_electrons": {"+1": 0, "0": 1, "-1": 0}, "capture_of_a_carrier": {"charge_before": 0, "captures": "electron", "zero_phonon_line_eV": 4.09, "relaxation_energy_eV": 1.25, "mean_phonon_energy_meV": 72, "huang_rhys_factor": 17.3, "classical_barrier_to_nonradiative_capture_eV": 1.6, "emission_peak_if_radiative_eV": 2.83, "emission_width_at_300_K_eV": 0.75}}, "structure": {"cell": {"a": 12.135, "b": 3.766, "c": 6.482, "beta": 107.77}, "sites": [["Al", "4i", 0.2021, 0, 0.3235], ["Nb", "4i", 0.1047, 0, 0.7369], ["O", "4i", 0.0572, 0, 0.3624], ["O", "4i", 0.1409, 0, 0.0265], ["O", "4i", 0.2631, 0, 0.6418], ["O", "4i", 0.3575, 0, 0.2964]], "relaxed_in": "r²SCAN", "starting_structure": "a calculated one from the Materials Project"}, "ground_state": {"method": "r²SCAN", "program": "our DFT code", "energy_above_hull_meV_per_atom": 0, "magnetic_order": "none"}, "notes_on_the_results": {"notes": ["Aligned by the mean electrostatic potential, HSE06's valence-band top lies 0.76 eV below r²SCAN's, and its conduction-band bottom 0.36 eV above r²SCAN's, whose gap is 4.00 eV with the supercell's settings. Unless it is said below, a deep level stays put while those edges move, so its depth changes by that edge's shift.", "The level (+1/0) isn't settled, since if the localised hole comes out too deep, it comes out too near the valence band. The crossing (+1/−1) doesn't depend on that, and lies 0.85 eV above the valence-band top. At the level (0/−1) the hole is localised on a pair of O that were 2.54 Å apart. Its energy is taken from the orbital that it empties, in the distorted cell with that orbital filled, since r²SCAN would spread it out, and moves with the valence-band top from r²SCAN to HSE06.", "At a charge of −1, it has 6 O at 1.92 to 2.10 Å, where Al had 6 O at 1.84 to 1.97 Å. At a charge of +1, it has 6 O at 1.96 to 2.06 Å, where Al had 6 O at 1.84 to 1.97 Å, and one O atom has moved 0.9 Å off its site. At a charge of 0 the defect has the localised hole. It is shared by two O, which close from 2.54 to 2.32 Å and hold 53% and 30% of its orbital.", "At a charge of 0 the defect can capture an electron from the conduction-band bottom, which frees 4.09 eV. The atoms then move, by 1.9 amu^½ Å in mass-weighted distance, and give 1.25 eV to phonons, so the emission peaks at 2.83 eV. Of that relaxation, 0.30 eV is the correction for the cell's size, mostly for the ions' polarisation beyond it. The motion and its forces are only those within the cell. By the forces that set off that motion, the phonons' mean energy is 72 meV, and so the Huang–Rhys factor is 17. That makes the band 0.71 eV wide at half its height in the cold, and 0.75 eV at 300 K. The two states' parabolas cross 1.6 eV up, which is the classical barrier to capture without light. Any error in HSE06's gap passes into these energies. Stiff modes rule the phonons' mean energy, so the Huang–Rhys factor is a lower bound. The electron is taken from its band's edge, though by this method it first traps itself in this crystal, by 0.38 eV, which would lower the zero-phonon line by as much. In our tests in GaN, this method's emission peaks were 0.15 to 0.9 eV too low.", "By this method a hole also traps itself in the perfect crystal, by 0.56 eV, so no more than the rest of its depth binds it to the defect.", "These numbers aren't settled, and are only for information. Counted from the valence-band top, the runs put the level (+1/0) at 0.67 eV.", "O₂ is taken as no richer than at 1000 K and 1 bar, and all else is at 0 K. With the Fermi level less than 1.49 eV below the conduction-band bottom its energy is below zero, so it would form until it had pushed the Fermi level back.", "The charge 0 is stable by only 0.18 eV, which is within this method's error, so it may not be stable at all. This Mg has no valence electron left to give once the defect's charge is −1, so at +1 the further holes are on the host's atoms, some of which may have formed a new bond. Only the nearest neighbours are listed, so longer bonds may be left out. In such a compound of Nb, HSE06's gap may be too wide as well as too narrow, and the levels' depths err with it. The edges' error also passes into the formation energies of charged states, and of those with a shallow or localised carrier."]}, "run_times": {"this_property": ["Our DFT code, r²SCAN single point (12 atoms, 72 k-points): 6 s on 4 vCPUs (AMD EPYC).", "Our DFT code, HSE06 single point with band energies (12 atoms, 36 k-points, bands at 6 k-points): 28 s on 16 vCPUs (AMD EPYC).", "Our DFT code, r²SCAN single point with band energies (12 atoms, 128 k-points, bands at 4 k-points): 8 s on 4 vCPUs (AMD EPYC).", "Our DFT code, r²SCAN DFPT Γ-point phonons, permittivity and Born charges with their ground state (12 atoms, 72 k-points, further k-points of its own for the field's response): 14 s on 16 vCPUs (AMD EPYC).", "pydefect, finite-size charge corrections, 15 runs: 2 to 5 s each on 4 vCPUs (Intel Xeon), summing to 40 s.", "Its runs, timed or not, include those on the perfect crystal, and any on an element, but not those behind its hull of competing phases."]}}